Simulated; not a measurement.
{"formula": "LiBr", "space_group": "Fm-3m", "property": "the band gap in the modified Becke–Johnson potential, a semilocal stand-in for a hybrid", "method": {"name": "the mBJ potential, starting from the crystal as relaxed in r²SCAN", "program": "VASP 6.6.1", "run_in": "mBJ", "in_general": "Tran and Blaha's potential (2009) is made for gaps. It is self-consistent on the ground state's structure and magnetic order, without spin–orbit coupling. In our tests against measured gaps, it erred by 0.2 eV without bias for 29 common s–p semiconductors, where r²SCAN was 0.55 too low. mBJ averaged 0.7 too low for wide-gap insulators, 0.4 for empty d shells and 1.3 for copper(I). Open d shells can be far off. VASP gives the potential and its levels, and our own scripts find the band edges.", "caveats": ["The authors of mBJ fitted its two parameters to the measured band gaps of 23 solids, and this crystal may have been among them."]}, "values": {"band_gap_in_mBJ_in_eV": 6.99, "excess_of_the_least_direct_gap_over_the_band_gap_in_mBJ_in_eV": 0}, "structure": {"cell": {"a": 5.481}, "sites": [["Li", "4a", 0, 0, 0], ["Br", "4b", 0.5, 0.5, 0.5]], "relaxed_in": "r²SCAN", "starting_structure": "a measured one from the Crystallography Open Database"}, "notes_on_the_results": {"notes": ["Band gap in mBJ, by VASP, on the structure that r²SCAN gave: 6.99 eV, direct, at Γ.", "The potential's strength c, which follows from the cell's mean of |∇ρ|/ρ, is 1.30. Becke and Johnson's own potential has c = 1.", "Band gap in r²SCAN itself, by our DFT code in the ground state: 5.87 eV, direct, at Γ."]}, "run_times": {"this_calculation": ["VASP, mBJ ground state and band-edge search (2 atoms, 6×6×6 k-mesh): 39 s on 16 vCPUs (AMD EPYC)."]}}